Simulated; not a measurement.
{"formula": "Y6Si2C", "space_group": "P2_1/c", "property": "electric field gradients and quadrupole couplings", "method": {"name": "r²SCAN", "program": "dft", "known_error": "In our tests on 74 crystals, none a known magnet or with a U, 83 quadrupole couplings lay typically 10% from the measured ones, but small ones can be far off, and in four salts with nearly degenerate d orbitals Fe's Mössbauer splittings were mostly 1.6 to 3 times too large."}, "notes": ["The gradients are for atoms at rest. Vzz is the tensor's principal value of largest size. A site's number counts its element's sites in the structure's order.", "The gradients are those of the magnetic state, whose order, uneven filling of the orbitals or slight distortion can give a site a gradient or an asymmetry that the structure's symmetry forbids. Where it makes a site's atoms differ, the largest is given.", "The remaining notes are on the crystal's structure and ground state.", "r²SCAN can give a metal moments that are too large, or that the real one lacks, and can choose the wrong order."], "caution": "Some of these results are doubtful; see the notes after them.", "structure": {"cell": {"a": 6.331, "b": 7.518, "c": 11.256, "beta": 122.52}, "sites": [["Y", "4e", 0.1241, 0.0334, 0.246], ["Y", "4e", 0.2032, 0.6965, 0.0545], ["Y", "4e", 0.3761, 0.1671, 0.0554], ["Si", "4e", 0.3108, 0.1115, 0.7505], ["C", "2a", 0, 0, 0]], "relaxed_in": "r²SCAN", "starting_structure": "a calculated one from the Alexandria database"}, "values": {"sites": {"Y1": {"Vzz_1e21_V_per_m2": 8.79, "asymmetry": 0.69}, "Y2": {"Vzz_1e21_V_per_m2": -8.38, "asymmetry": 0.65}, "Y3": {"Vzz_1e21_V_per_m2": -4.69, "asymmetry": 0.25}, "Si": {"Vzz_1e21_V_per_m2": -1.99, "asymmetry": 0.52}, "C": {"Vzz_1e21_V_per_m2": -0.58, "asymmetry": 0.75, "Vzz_axis": "at 38° to its shortest bond (to Y)"}}}, "ground_state": {"method": "r²SCAN", "program": "dft", "energy_above_hull_meV_per_atom": 16, "magnetic_order": "ferromagnetic", "kind_of_order_is_decided_in_this_method": false}, "notes_on_the_results": {"notes": ["By Löwdin's projections, C's p orbital along the axis of Vzz holds 1.17 electrons, and the two across it 1.16 each on average. These counts move charge from anions to cations, so they compare only between sites with like neighbours, and to about 0.03 electron. In our tests an imbalance of under 0.2 electron followed the gradient poorly.", "At Y1, Y2, Y3 and Si, a coarser mesh of k-points may change the gradient by up to a quarter, or by 0.04 × 10²¹ V/m² where it is small.", "The remaining notes are on the crystal's structure and ground state.", "The magnetic order is undecided, since a rougher run with opposed spins, which are slight within the atomic spheres, ended near or below parallel spins and wasn't followed up."]}, "run_times": {"this_property": ["r²SCAN single point with electric field gradients, 2 runs (18 atoms, spin-polarised): 75 s (200 k-points) and 2.9 min (420 k-points) on 16 vCPUs (AMD EPYC).", "r²SCAN single point (18 atoms, 192 k-points, spin-polarised): 86 s on 16 vCPUs (AMD EPYC).", "Together these used 89 vCPU-minutes."]}}